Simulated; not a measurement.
{"formula": "Ca2PdGe", "space_group": "P2_1/m", "property": "plasma frequency and Fermi velocity", "method": {"name": "r²SCAN", "program": "The DFT code and BoltzTraP2 26.3.1", "known_error": "In our tests on 28 metals, its plasma frequencies missed the measured ones by 13% in the median and were mostly too high, most of all in the magnets Fe and FeSn, at 1.7 and 2.6 times the measured."}, "notes": ["BoltzTraP2 interpolated the bands from 773 irreducible k-points. The sums over the Fermi surface are at 300 K, without spin–orbit coupling. The plasma frequency is Drude's, unscreened. All electrons are taken to have one mean free path λ, which isn't calculated. Correlations that make electrons heavier are left out."], "structure": {"cell": {"a": 5.44, "b": 4.56, "c": 8.237, "beta": 102.69}, "sites": [["Ca", "2e", 0.2136, 0.25, 0.4348], ["Ca", "2e", 0.716, 0.25, 0.9213], ["Pd", "2e", 0.1731, 0.25, 0.7779], ["Ge", "2e", 0.6681, 0.25, 0.2745]], "relaxed_in": "r²SCAN", "starting_structure": "a calculated one from the Alexandria database"}, "values": {"plasma_frequency_eV": 2.1, "rms_fermi_velocity_1e5_m_per_s": 4.15, "resistivity_times_mean_free_path_1e-16_ohm_m2": 50.3, "lowest_plasma_frequency_eV": 0.95, "highest_plasma_frequency_eV": 3.26, "resistivity_times_mean_free_path_along_best_axis_1e-16_ohm_m2": 22.4, "resistivity_times_mean_free_path_along_worst_axis_1e-16_ohm_m2": 165}, "ground_state": {"method": "r²SCAN", "program": "dft", "energy_above_hull_meV_per_atom": 54, "magnetic_order": "none"}, "notes_on_the_results": {"notes": ["The plasma frequency is 3.26 eV along b, 1.29 at 21° from [10−1] and 0.95 at 2° from [101], with a root mean square of 2.10. On their own k-mesh, these sums have 0.24 states per eV and atom at the Fermi level.", "The resistivity times λ is 22.4 × 10⁻¹⁶ Ω m² along b, 113 at 14° from [10−1] and 165 at 9° from [101], with a harmonic mean of 50.3."]}, "run_times": {"this_property": ["r²SCAN single point with band energies, 5 runs (8 atoms, 240 k-points): from 11 s (bands at 112 k-points) to 20 s (bands at 320 k-points) on 16 vCPUs, summing to 73 s.", "BoltzTraP2, band interpolation and Boltzmann transport, 3 runs (8 atoms, 4 bands): from 2 s (112 irreducible k-points) to 4 s (773 irreducible k-points) on 4 vCPUs (Intel Xeon), summing to 9 s.", "Together these used 20 vCPU-minutes."]}}